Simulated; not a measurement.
{"formula": "Ce(AsO4)Cl", "space_group": "C2/m", "property": "spin–orbit splittings at the band edges", "method": {"name": "r²SCAN with spin–orbit coupling", "program": "dft", "known_error": "In our tests on 11 semiconductors with no atom heavier than tellurium, r²SCAN's split-off energies were typically 5% under the measured ones (in Carrier and Wei, arXiv:cond-mat/0403409), while its gaps are usually too narrow, and its spin splittings have had only one test against measurement (Sakano et al., arXiv:1205.3005)."}, "notes": ["The bands, and so the gap, were made self-consistent with spin–orbit coupling, with no atom moved.", "The crystal has an inversion, which with time reversal keeps every level twofold, so no band's spins are split.", "Coordinates of k are in the reciprocal axes of the conventional cell.", "The remaining notes are on the crystal's structure and ground state.", "The gap in r²SCAN is typically 20 to 30% too narrow, by our tests."], "values": {"r²SCAN_gap_without_the_coupling_eV": 1.36, "r²SCAN_gap_with_the_coupling_eV": 1.24, "valence_top_at": "Γ", "conduction_bottom_at": "zone-boundary point k = (1, 0, −0.5)", "valence_spin_splitting_meV": 0, "valence_spin_splitting_coefficient_α_eV_Å": 0, "conduction_spin_splitting_meV": 0, "conduction_spin_splitting_coefficient_α_eV_Å": 0}, "structure": {"cell": {"a": 10.049, "b": 7.061, "c": 6.727, "beta": 105.72}, "sites": [["Ce", "4i", 0.2353, 0, 0.1406], ["As", "4i", 0.3635, 0, 0.7305], ["O", "4i", 0.2808, 0, 0.4797], ["O", "4i", 0.4656, 0, 0.2295], ["O", "8j", 0.1906, 0.3172, 0.1449], ["Cl", "4i", 0.0198, 0, 0.77]], "relaxed_in": "r²SCAN", "starting_structure": "a calculated one from the Alexandria database"}, "ground_state": {"method": "r²SCAN", "program": "dft", "energy_above_hull_meV_per_atom": 0, "magnetic_order": "none"}, "notes_on_the_results": {"notes": ["Without the coupling, neither edge is a threefold level that lies clear of the other bands, so no split-off energy is given."]}, "run_times": {"this_property": ["r²SCAN+SOC single point with band energies (14 atoms, 48 k-points, with a search for the band edges over many further k-points): 22 s on 16 vCPUs (Intel Xeon)."]}}